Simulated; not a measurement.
{"formula": "I", "space_group": "Cmce", "property": "an insulator's gap by self-consistent GW, the same whatever the starting functional", "method": {"name": "QSGW, starting from the crystal as relaxed in r²SCAN+rVV10", "program": "VASP 6.6.1; our DFT code", "as_run": ["QSGW, by VASP on top of our DFT code's G₀W₀, on the structure that r²SCAN+rVV10 relaxed in our DFT code, without spin–orbit coupling or phonons. Starting from HSE06, the levels and orbitals are iterated in both G and the screening."], "by_quantity": ["band gap, least direct gap: QSGW"], "in_general": "Quasiparticle self-consistent GW iterates the levels and orbitals until they reproduce themselves, so it doesn't depend on the starting functional. Its screening lacks the attraction between electrons and holes and is too weak, so its gaps were 0.55 eV wider than measured ones on average over 154 crystals (Großmann and colleagues, 2025). Spin–orbit coupling and phonons, which both narrow gaps, are left out. Our DFT code calculates the first step and VASP the further cycles. Our own scripts extrapolate the first step in plane waves and k-points, add the cycles' change, corrected for their coarse mesh, and interpolate onto denser bands."}, "notes": ["QSGW, by VASP on top of our DFT code's G₀W₀, on the structure that r²SCAN+rVV10 relaxed in our DFT code, without spin–orbit coupling or phonons. Starting from HSE06, the levels and orbitals are iterated in both G and the screening.", "Spin–orbit coupling on I can narrow the gap by tenths of an eV or more where its p or d states form a band edge, above all a degenerate one."], "structure": {"cell": {"a": 7.337, "b": 4.545, "c": 9.757}, "sites": [["I", "8f", 0, 0.1622, 0.1207]], "relaxed_in": "r²SCAN+rVV10", "starting_structure": "a measured one from the Crystallography Open Database"}, "values": {"band_gap_by_QSGW_in_eV": 2.44, "least_direct_gap_by_QSGW_in_eV": 2.74}, "notes_on_the_results": {"notes": ["Band gap by QSGW: 2.44 eV, indirect, from a point near k = (0.26, 0.48, 0.47) to a point near k = (1, 0.11, 0). The least direct gap is 2.74 eV, at a point near k = (0, 0.11, 0). In r²SCAN+rVV10 the valence-band top lies elsewhere, at Γ. Here k is in the reciprocal axes of the conventional cell.", "Between the two edge states HSE06 gives a gap of 1.65 eV, one step of GW from it gives 2.19 and QSGW gives 2.44."], "on_the_method": {"caveats": ["The numerical error is about ±0.14 eV, its largest part from the first step's extrapolations."], "uncertainty_of_the_calculation": {"band gap": "0.14 eV"}}}, "run_times": {"this_calculation": ["Our DFT code, G₀W₀@HSE06 quasiparticle energies with their ground state, 2 runs (4 atoms, 403 bands, 100 eV screening cutoff): 13 min (108 k-points) and 13 min (72 k-points) on 16 vCPUs (AMD EPYC).", "Our DFT code, G₀W₀@r²SCAN quasiparticle energies with their ground state, 4 runs (4 atoms, 4 k-points): from 16 s (403 bands, 100 eV screening cutoff) to 7.1 min (1,583 bands, 260 eV screening cutoff) on 4 vCPUs (Intel Xeon), summing to 9.3 min.", "Our DFT code, r²SCAN+rVV10 single point with band energies (4 atoms, 60 k-points, bands at 33 k-points): 7 s on 4 vCPUs (AMD EPYC)."]}}